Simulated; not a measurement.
{"formula": "Ca2ZnAsP", "space_group": "Cmc2_1", "property": "orbital make-up of the electronic states", "method": {"name": "r²SCAN, with Löwdin's projections of the states", "program": "our DFT code", "known_error": "In our tests on 61 crystals, our DFT code and VASP agreed within 0.05 eV on a centre and 1 point on a share nine times in ten, but another choice of orbitals often changes a share by 10 to 60% of itself, and typically moves a centre by 0.1 eV, or by 0.3 for an early metal's d and 0.7 for a metal's p."}, "notes": ["Our DFT code projects the states on free atoms' orbitals, made orthogonal by Löwdin's method, and our own script averages over energy, so counts and shares are approximate.", "A shell's centre is the mean energy of the middle 80% of its filled states, over all its element's atoms, and its marks are the means around their 10% and 90% points. Its count includes its share of the bonds, so a formally empty shell has one too.", "In our tests against measurement (in arXiv:1505.05245 and arXiv:2007.11150), r²SCAN put the d states of Zn and Cd 1.6 to 3.2 eV too high.", "Energies are from the valence-band top, and states are counted down to −17 eV. A shell may have gaps between its marks, so its centre is a mean and needn't be a level. Weight in a distant band can pull a mark far out, and the centre too.", "The shares of the highest filled and the lowest empty state are means over any states that are degenerate with them. Those within 0.3 eV can differ, since a flatter band nearby can outweigh that state.", "The rest of the states lies in shells that aren't named, such as most elements' outer s, or in no orbital, as between the atoms. Most metals' empty p shells aren't projected on, so their neighbours' counts and shares take in part of that weight.", "The empty d shell of Ca is projected on for the shares, and not for the counts.", "The d shell of Ca is wide enough to take in part of the neighbours' states, so its weight in the filled states can be too high.", "The remaining notes are on the crystal's structure and ground state.", "The gap in r²SCAN is typically 20 to 30% too narrow, by our tests."], "values": {"filled_shells": {"Zn 3d": {"electrons_per_atom": 10.0, "centre_eV": -7.12, "lower_mark_eV": -7.3, "upper_mark_eV": -6.9}, "As 4s": {"electrons_per_atom": 1.8, "centre_eV": -10.39, "lower_mark_eV": -10.9, "upper_mark_eV": -7.3}, "As 4p": {"electrons_per_atom": 4.9, "centre_eV": -1.96, "lower_mark_eV": -4.2, "upper_mark_eV": -0.8}, "P 3p": {"electrons_per_atom": 4.9, "centre_eV": -2.02, "lower_mark_eV": -4.2, "upper_mark_eV": -0.8}}, "shares_within_0.3_eV_of_the_valence_band_top_percent": {"P 3p": 44, "As 4p": 41, "Ca 3d": 11, "Zn 3d": 2, "the rest": 2}, "shares_within_0.3_eV_of_the_conduction_band_bottom_percent": {"Ca 3d": 70, "As 4p": 4, "P 3p": 4, "As 4s": 1, "Zn 3d": 1, "the rest": 20}, "shares_of_the_highest_filled_state_percent": {"P 3p": 47, "As 4p": 43, "Ca 3d": 6, "Zn 3d": 3, "the rest": 2}, "shares_of_the_lowest_empty_state_percent": {"Ca 3d": 73, "As 4p": 4, "P 3p": 2, "As 4s": 1, "Zn 3d": 1, "the rest": 20}}, "structure": {"cell": {"a": 4.141, "b": 15.839, "c": 6.933}, "sites": [["Ca", "4a", 0, 0.0289, 0], ["Ca", "4a", 0, 0.1999, 0.3196], ["Zn", "4a", 0, 0.4071, 0.1498], ["As", "4a", 0, 0.1711, 0.7435], ["P", "4a", 0, 0.4391, 0.7925]], "relaxed_in": "r²SCAN", "starting_structure": "a calculated one from the Open Quantum Materials Database"}, "ground_state": {"method": "r²SCAN", "program": "our DFT code", "energy_above_hull_meV_per_atom": 5, "magnetic_order": "none"}, "run_times": {"this_property": ["Our DFT code, r²SCAN single point with density of states, 2 runs (10 atoms, 144 k-points, 1,568-point k-mesh for the density of states): 55 to 57 s each on 16 vCPUs (AMD EPYC).", "Of these, the runs added for the analysis of the shells (methods run: r²SCAN) used 15 vCPU-minutes.", "Of these, the runs added for the analysis of the band edges (methods run: r²SCAN) used 15 vCPU-minutes.", "A calculation may also rest on runs that weren't added for it."]}}